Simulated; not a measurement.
{"formula": "ScNiIn", "space_group": "Pmma", "property": "Bader charges", "method": {"name": "r²SCAN, with Bader's analysis of the density", "program": "our DFT code", "known_error": "In our tests on over 100 crystals, our DFT code's and VASP's mean charges of an element differed by 0.01 e in the median, and by about 0.3 e at most, in perchlorates, where our DFT code's match a calculation with all the electrons."}, "notes": ["Sites are numbered by element in the order of the structure's list, and are given only where an element's atoms differ by 0.05 e or more.", "A Bader charge is not an oxidation state: in a salt it's usually smaller, and in an alloy it also counts how the atoms share the space.", "Our own script averages the atoms' charges, and gives any maximum of the density on a bond between two like atoms of a non-metal or metalloid to those atoms.", "Electrons between the atoms, as in an electride, count as an atom's unless the density has a maximum there."], "structure": {"cell": {"a": 12.767, "b": 3.376, "c": 7.423}, "sites": [["Sc", "2e", 0.25, 0, 0.1677], ["Sc", "4i", 0.0474, 0, 0.7929], ["Ni", "2e", 0.25, 0, 0.5601], ["Ni", "4j", 0.0911, 0.5, 0.0671], ["In", "2f", 0.25, 0.5, 0.8272], ["In", "4j", 0.1122, 0.5, 0.4323]], "relaxed_in": "r²SCAN", "starting_structure": "a calculated one from the Alexandria database"}, "values": {"mean_charges_e": {"Sc": 1.51, "Ni": -1.14, "In": -0.37}, "charges_of_unlike_sites_e": {"Ni1": -0.8, "Ni2": -1.31}, "mean_basin_volumes_Å3": {"Sc": 11.6, "Ni": 18.4, "In": 23.3}}, "ground_state": {"method": "r²SCAN", "program": "our DFT code", "energy_above_hull_meV_per_atom": 0, "magnetic_order": "none"}, "run_times": {"this_property": ["Our DFT code, r²SCAN single point with Bader charges (18 atoms, 288 k-points): 52 s on 16 vCPUs (AMD EPYC)."]}}